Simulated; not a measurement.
{"material": "BaTiO₃/K₀.₅Ag₀.₅NbO₃ on K₀.₅Ag₀.₅NbO₃(001)", "family": "junctions of perovskite oxides", "design": {"substrate": "K0.5Ag0.5NbO3", "face": "001", "first": "BaTiO3", "second": "K0.5Ag0.5NbO3"}, "junction": "BaTiO₃/K₀.₅Ag₀.₅NbO₃ on K₀.₅Ag₀.₅NbO₃(001)", "structure": "perovskite", "substrate": "K₀.₅Ag₀.₅NbO₃", "face": "(001)", "method": {"program": "dft", "version": "0.2.0 for most permittivities and relaxations of superlattices", "settings": "PAW at 520 eV. Each layer is relaxed in r²SCAN as a strained bulk crystal. Its band edges are those of a dielectric-dependent hybrid, which is PBE0 with its share of exact exchange set once to the inverse of the layer's electronic permittivity in r²SCAN. r²SCAN adds the shifts from a finer k-mesh and from spin–orbit coupling. The potentials at the atoms of an r²SCAN superlattice line up the two layers, whose middles are held while the interfaces relax, and the barriers are the mean of its two interfaces'."}, "check_against_measurements": {"summary": "The barrier for holes was compared with five measured junctions (Schafranek et al., 2011; Treske et al., 2015; Baniecki et al., 2017; Kim et al., 2019; Hoffmann et al., 2026), which are too few for a verdict. Two of the five are photoemission values that their authors think 0.3 and 0.4 eV too small, and two more junctions were left out since laboratories disagree. Its mean error was 0.58 eV in a value, more than the measured values' mean size of 0.34 eV, and 0.43 eV in a change between two junctions, which beats predicting no change (0.73 eV) only through one of the five. Two barriers calculated as 1.1 eV were measured as 0.16 and 0.30 eV, and one calculated as −0.54 eV as 0.15 eV. HSE06, which hadn't been chosen beforehand, did better on the same five, with 0.37 eV in a value and 0.16 eV in a change. The barrier for electrons did worse than predicting no change, with a mean error of 1.2 eV on six junctions, whose values were derived from valence offsets and gaps, or from tunnelling fits that their authors call underestimates (Kim et al., 2017 and 2019; Cho et al., 2021). Alloys and the gaps are unchecked.", "properties": {"barrier for holes": {"bar": "missed, with too few cases, an error in a change of 0.43 eV, against a bar of 0.35 and 0.73 for predicting no change, and an error in a value of 0.58 eV, against a bar of 0.17", "least_change_taken_as_resolved": "0.75 eV"}}, "failed": {"barrier for electrons": "an error in a change of 0.83 eV, against a bar of 0.13 and 0.27 for predicting no change"}}, "warnings": "An alloy is one small ordered cell, the interfaces are undoped, and the atoms don't vibrate. Whether a layer could be grown, or would relax its strain, separate or take another structure, is untested. Each bulk layer keeps a centre of inversion, so a ferroelectric is calculated unpolarised. The superlattice's free planes can polarise. In five junctions with a titanate, barring their moves in the plane changed the r²SCAN line-up by up to 0.05 eV. Relaxed in the DFT code's r²SCAN, eleven alloys' lattice constants lay from 0.1% below to 0.8% above the interpolated ones, so an alloy's strains can be out by that much. Two B cations in equal amounts are in rock-salt order, whose gap may be far from a random alloy's. The layers share an AO plane at one interface and a BO₂ plane at the other, and the barriers are the mean of the two. Those planes leave no charge even where the cations' valences differ, so any electron gas is left out.", "definitions": "The barrier for electrons is the second layer's conduction edge less the first's, and that for holes is the first's valence edge less the second's. Of the four methods, the last is the result, and the only one that the check against measurements speaks of. The substrate only sets the lattice in the plane. Strain is positive under tension, against a lattice that in an alloy is interpolated linearly between calculated ones.", "barriers_from_the_first_layer_into_the_second_eV": {"r²SCAN": {"electrons": -0.31, "holes": 0.005}, "HSE06": {"electrons": -0.462, "holes": -0.006}, "dielectric-dependent hybrid": {"electrons": -0.417, "holes": -0.036}, "that hybrid with spin–orbit coupling": {"electrons": -0.419, "holes": -0.049}}, "calculated_alignment": "between straddling and staggered, as one barrier is under 0.1 eV", "layers": [{"material": "BaTiO₃", "is_an_ordered_model_of_an_alloy": false, "strains_along_the_cell_vectors_in_the_plane_percent": [-0.81, -0.81], "principal_strains_in_the_plane_percent": [-0.81, -0.81], "strain_along_the_growth_percent": 0.6, "mean_bonds_A": {"Ti–O": 1.99}, "mean_B_O_B_angles_degrees": {"in the plane": 180.0, "across the plane": 180.0}, "electronic_permittivity_r2scan": 6.03, "share_of_exact_exchange": 0.166, "orbitals_of_the_edges_r2scan": {"valence": {"O 2p": 1.0}, "conduction": {"Ti 3d": 1.0}}, "gap_eV": {"r²SCAN": 2.168, "HSE06": 3.224, "dielectric-dependent hybrid": 3.211, "that hybrid with spin–orbit coupling": 3.199}, "structure_before_relaxing_A": {"symbols": ["O", "O", "O", "O", "O", "O", "O", "O", "O", "O", "O", "O", "Ti", "Ti", "Ti", "Ti", "Ba", "Ba", "Ba", "Ba"], "cell": [[5.603, 0.0, 0.0], [0.0, 5.603, 0.0], [0.0, 0.0, 8.027284]], "positions": [[1.260675, 1.540825, -0.200705], [4.062175, 1.260675, 0.200705], [1.540825, 4.342325, -0.200705], [4.342325, 4.062175, 0.200705], [0.280119, 0.0, 2.006821], [2.521381, 2.8015, 2.006821], [1.260675, 1.540825, 4.214347], [4.062175, 1.260675, 3.812937], [1.540825, 4.342325, 4.214347], [4.342325, 4.062175, 3.812937], [-0.280119, 0.0, 6.020463], [3.081619, 2.8015, 6.020463], [0.0, 0.0, 0.0], [2.8015, 2.8015, 0.0], [0.0, 0.0, 4.013642], [2.8015, 2.8015, 4.013642], [2.8015, 0.0, 2.006821], [0.0, 2.8015, 2.006821], [2.8015, 0.0, 6.020463], [0.0, 2.8015, 6.020463]]}, "structure_after_relaxing_A": {"symbols": ["O", "O", "O", "O", "O", "O", "O", "O", "O", "O", "O", "O", "Ti", "Ti", "Ti", "Ti", "Ba", "Ba", "Ba", "Ba"], "cell": [[5.603, 0.0, 0.0], [0.0, 5.603, 0.0], [0.0, 0.0, 8.035608]], "positions": [[1.400769, 1.400784, 8.035596], [4.202269, 1.400716, 1.2e-05], [1.400731, 4.202284, 8.035596], [4.202231, 4.202216, 1.2e-05], [2e-06, 7e-06, 2.008902], [2.801498, 2.801507, 2.008902], [1.400769, 1.400784, 4.017816], [4.202269, 1.400716, 4.017792], [1.400731, 4.202284, 4.017816], [4.202231, 4.202216, 4.017792], [5.602998, -7e-06, 6.026706], [2.801502, 2.801493, 6.026706], [0.0, 0.0, -0.0], [2.8015, 2.8015, -0.0], [0.0, 0.0, 4.017804], [2.8015, 2.8015, 4.017804], [2.801502, 4.4e-05, 2.008902], [-2e-06, 2.801544, 2.008902], [2.801498, -4.4e-05, 6.026706], [2e-06, 2.801456, 6.026706]]}}, {"material": "K₀.₅Ag₀.₅NbO₃", "is_an_ordered_model_of_an_alloy": true, "strains_along_the_cell_vectors_in_the_plane_percent": [0.0, 0.0], "principal_strains_in_the_plane_percent": [0.0, 0.0], "strain_along_the_growth_percent": 0.51, "mean_bonds_A": {"Nb–O": 1.986}, "mean_B_O_B_angles_degrees": {"in the plane": 175.0, "across the plane": 174.5}, "electronic_permittivity_r2scan": 6.21, "share_of_exact_exchange": 0.161, "orbitals_of_the_edges_r2scan": {"valence": {"O 2p": 0.817, "Ag 4d": 0.181}, "conduction": {"Nb 4d": 1.0}}, "gap_eV": {"r²SCAN": 1.863, "HSE06": 2.756, "dielectric-dependent hybrid": 2.758, "that hybrid with spin–orbit coupling": 2.731}, "structure_before_relaxing_A": {"symbols": ["O", "O", "O", "O", "O", "O", "O", "O", "O", "O", "O", "O", "Nb", "Nb", "Nb", "Nb", "K", "Ag", "K", "Ag"], "cell": [[5.603, 0.0, 0.0], [0.0, 5.603, 0.0], [0.0, 0.0, 7.924]], "positions": [[1.260675, 1.540825, -0.198096], [4.062175, 1.260675, 0.198096], [1.540825, 4.342325, -0.198096], [4.342325, 4.062175, 0.198096], [0.280156, 0.0, 1.981], [2.521344, 2.8015, 1.981], [1.260675, 1.540825, 4.160096], [4.062175, 1.260675, 3.763904], [1.540825, 4.342325, 4.160096], [4.342325, 4.062175, 3.763904], [-0.280156, 0.0, 5.943], [3.081656, 2.8015, 5.943], [0.0, 0.0, 0.0], [2.8015, 2.8015, 0.0], [0.0, 0.0, 3.962], [2.8015, 2.8015, 3.962], [2.8015, 0.0, 1.981], [0.0, 2.8015, 1.981], [2.8015, 0.0, 5.943], [0.0, 2.8015, 5.943]]}, "structure_after_relaxing_A": {"symbols": ["O", "O", "O", "O", "O", "O", "O", "O", "O", "O", "O", "O", "Nb", "Nb", "Nb", "Nb", "K", "Ag", "K", "Ag"], "cell": [[5.603, 0.0, 0.0], [0.0, 5.603, 0.0], [0.0, 0.0, 7.964309]], "positions": [[1.358058, 1.443508, 7.86889], [4.159883, 1.35847, 0.001757], [1.443117, 4.24453, 7.962552], [4.244942, 4.159492, 0.095419], [0.054377, 0.077967, 1.991077], [2.720238, 2.749438, 1.991077], [1.358058, 1.443508, 4.077573], [4.159883, 1.35847, 3.980398], [1.443117, 4.24453, 3.983911], [4.244942, 4.159492, 3.886736], [5.548623, -0.077967, 5.973231], [2.882762, 2.853562, 5.973231], [-0.0, -0.0, -0.0], [2.8015, 2.8015, -0.0], [-0.0, -0.0, 3.982154], [2.8015, 2.8015, 3.982154], [2.805236, -0.004388, 1.991077], [0.003071, 2.797601, 1.991077], [2.797764, 0.004388, 5.973231], [-0.003071, 2.805399, 5.973231]]}}], "superlattice": {"thicknesses_A": {"BaTiO₃": 22.1, "K₀.₅Ag₀.₅NbO₃": 25.9}, "atoms_held": [1, 3, 6, 8, 11, 14, 17, 20, 23, 26, 29, 31, 34, 36, 39, 42, 45, 48, 51, 53, 56, 59, 63, 66, 70, 73, 76, 79, 82, 85, 89, 92, 95, 98, 102, 105, 108, 111, 115, 118], "structure_before_relaxing_A": {"symbols": ["O", "O", "O", "O", "O", "O", "O", "O", "O", "O", "O", "O", "O", "O", "O", "O", "O", "O", "O", "O", "O", "O", "O", "O", "O", "O", "O", "O", "O", "O", "O", "O", "O", "Ti", "Ti", "Ti", "Ti", "Ti", "Ti", "Ti", "Ti", "Ti", "Ti", "Ti", "Ba", "Ba", "Ba", "Ba", "Ba", "Ba", "Ba", "Ba", "Ba", "Ba", "Ba", "O", "O", "O", "O", "O", "O", "O", "O", "O", "O", "O", "O", "O", "O", "O", "O", "O", "O", "O", "O", "O", "O", "O", "O", "O", "O", "O", "O", "O", "O", "O", "O", "O", "O", "O", "O", "O", "O", "O", "Nb", "Nb", "Nb", "Nb", "Nb", "Nb", "Nb", "Nb", "Nb", "Nb", "Nb", "Nb", "Nb", "K", "K", "K", "Ag", "Ag", "Ag", "K", "K", "K", "K", "Ag", "Ag", "Ag"], "cell": [[5.603, 0.0, 0.0], [0.0, 5.603, 0.0], [0.0, 0.0, 47.981926]], "positions": [[1.400769, 1.400784, 47.981914], [1.400769, 1.400784, 8.035596], [1.400769, 1.400784, 16.071204], [4.202269, 1.400716, 8.03562], [4.202269, 1.400716, 16.071228], [1.400731, 4.202284, 47.981914], [1.400731, 4.202284, 8.035596], [1.400731, 4.202284, 16.071204], [4.202231, 4.202216, 8.03562], [4.202231, 4.202216, 16.071228], [2e-06, 7e-06, 2.008902], [2e-06, 7e-06, 10.04451], [2e-06, 7e-06, 18.080118], [2.801498, 2.801507, 2.008902], [2.801498, 2.801507, 10.04451], [2.801498, 2.801507, 18.080118], [1.400769, 1.400784, 4.017816], [1.400769, 1.400784, 12.053424], [1.400769, 1.400784, 20.089032], [4.202269, 1.400716, 4.017792], [4.202269, 1.400716, 12.0534], [4.202269, 1.400716, 20.089008], [1.400731, 4.202284, 4.017816], [1.400731, 4.202284, 12.053424], [1.400731, 4.202284, 20.089032], [4.202231, 4.202216, 4.017792], [4.202231, 4.202216, 12.0534], [4.202231, 4.202216, 20.089008], [5.602998, 5.602993, 6.026706], [5.602998, 5.602993, 14.062314], [2.801502, 2.801493, 6.026706], [2.801502, 2.801493, 14.062314], [2.801502, 2.801493, 22.097922], [-0.0, -0.0, -0.0], [-0.0, -0.0, 8.035608], [-0.0, -0.0, 16.071216], [2.8015, 2.8015, 8.035608], [2.8015, 2.8015, 16.071216], [-0.0, -0.0, 4.017804], [-0.0, -0.0, 12.053412], [-0.0, -0.0, 20.08902], [2.8015, 2.8015, 4.017804], [2.8015, 2.8015, 12.053412], [2.8015, 2.8015, 20.08902], [2.801502, 4.4e-05, 2.008902], [2.801502, 4.4e-05, 10.04451], [2.801502, 4.4e-05, 18.080118], [5.602998, 2.801544, 2.008902], [5.602998, 2.801544, 10.04451], [5.602998, 2.801544, 18.080118], [2.801498, 5.602956, 6.026706], [2.801498, 5.602956, 14.062314], [2e-06, 2.801456, 6.026706], [2e-06, 2.801456, 14.062314], [2e-06, 2.801456, 22.097922], [1.358058, 1.443508, 23.99358], [1.358058, 1.443508, 31.957889], [1.358058, 1.443508, 39.922198], [4.159883, 1.35847, 24.090756], [4.159883, 1.35847, 32.055065], [4.159883, 1.35847, 40.019374], [4.159883, 1.35847, 0.001757], [1.443117, 4.24453, 24.087242], [1.443117, 4.24453, 32.051552], [1.443117, 4.24453, 40.01586], [4.244942, 4.159492, 24.184418], [4.244942, 4.159492, 32.148728], [4.244942, 4.159492, 40.113036], [4.244942, 4.159492, 0.095419], [0.054377, 0.077967, 26.080076], [0.054377, 0.077967, 34.044386], [0.054377, 0.077967, 42.008695], [2.720238, 2.749438, 26.080076], [2.720238, 2.749438, 34.044386], [2.720238, 2.749438, 42.008695], [1.358058, 1.443508, 28.166572], [1.358058, 1.443508, 36.130882], [1.358058, 1.443508, 44.09519], [4.159883, 1.35847, 28.069398], [4.159883, 1.35847, 36.033706], [4.159883, 1.35847, 43.998016], [1.443117, 4.24453, 28.07291], [1.443117, 4.24453, 36.037219], [1.443117, 4.24453, 44.001529], [4.244942, 4.159492, 27.975736], [4.244942, 4.159492, 35.940044], [4.244942, 4.159492, 43.904353], [5.548623, 5.525033, 22.097922], [5.548623, 5.525033, 30.06223], [5.548623, 5.525033, 38.02654], [5.548623, 5.525033, 45.990848], [2.882762, 2.853562, 30.06223], [2.882762, 2.853562, 38.02654], [2.882762, 2.853562, 45.990848], [-0.0, -0.0, 24.088999], [-0.0, -0.0, 32.053308], [-0.0, -0.0, 40.017618], [2.8015, 2.8015, 24.088999], [2.8015, 2.8015, 32.053308], [2.8015, 2.8015, 40.017618], [2.8015, 2.8015, 0.0], [-0.0, -0.0, 28.071154], [-0.0, -0.0, 36.035462], [-0.0, -0.0, 43.999772], [2.8015, 2.8015, 28.071154], [2.8015, 2.8015, 36.035462], [2.8015, 2.8015, 43.999772], [2.805236, 5.598612, 26.080076], [2.805236, 5.598612, 34.044386], [2.805236, 5.598612, 42.008695], [0.003071, 2.797601, 26.080076], [0.003071, 2.797601, 34.044386], [0.003071, 2.797601, 42.008695], [2.797764, 0.004388, 22.097922], [2.797764, 0.004388, 30.06223], [2.797764, 0.004388, 38.02654], [2.797764, 0.004388, 45.990848], [5.599929, 2.805399, 30.06223], [5.599929, 2.805399, 38.02654], [5.599929, 2.805399, 45.990848]]}, "structure_after_relaxing_A": {"symbols": ["O", "O", "O", "O", "O", "O", "O", "O", "O", "O", "O", "O", "O", "O", "O", "O", "O", "O", "O", "O", "O", "O", "O", "O", "O", "O", "O", "O", "O", "O", "O", "O", "O", "Ti", "Ti", "Ti", "Ti", "Ti", "Ti", "Ti", "Ti", "Ti", "Ti", "Ti", "Ba", "Ba", "Ba", "Ba", "Ba", "Ba", "Ba", "Ba", "Ba", "Ba", "Ba", "O", "O", "O", "O", "O", "O", "O", "O", "O", "O", "O", "O", "O", "O", "O", "O", "O", "O", "O", "O", "O", "O", "O", "O", "O", "O", "O", "O", "O", "O", "O", "O", "O", "O", "O", "O", "O", "O", "O", "Nb", "Nb", "Nb", "Nb", "Nb", "Nb", "Nb", "Nb", "Nb", "Nb", "Nb", "Nb", "Nb", "K", "K", "K", "Ag", "Ag", "Ag", "K", "K", "K", "K", "Ag", "Ag", "Ag"], "cell": [[5.603, 0.0, 0.0], [0.0, 5.603, 0.0], [0.0, 0.0, 47.981926]], "positions": [[1.38447, 1.358123, 47.995507], [1.400769, 1.400784, 8.035596], [1.448632, 1.412752, 16.067849], [4.202269, 1.400716, 8.03562], [4.24841, 1.390216, 16.068186], [1.387817, 4.175739, 47.995345], [1.400731, 4.202284, 8.035596], [1.448732, 4.192061, 16.068573], [4.202231, 4.202216, 8.03562], [4.248612, 4.214483, 16.069114], [0.002092, 0.009379, 2.046499], [2e-06, 7e-06, 10.04451], [3.1e-05, 0.002244, 18.076896], [2.796695, 2.800286, 1.995212], [2.801498, 2.801507, 10.04451], [2.796916, 2.800962, 18.080032], [1.416653, 1.449728, 4.026583], [1.400769, 1.400784, 12.053424], [1.336174, 1.392633, 20.080722], [4.186478, 1.449208, 4.024339], [4.202269, 1.400716, 12.0534], [4.158171, 1.428738, 20.076846], [1.394171, 4.2422, 4.024619], [1.400731, 4.202284, 12.053424], [1.336112, 4.209229, 20.073831], [4.209757, 4.242319, 4.02225], [4.202231, 4.202216, 12.0534], [4.156502, 4.177346, 20.071179], [5.602648, 5.612885, 6.052552], [5.602998, 5.602993, 14.062314], [2.80187, 2.811518, 6.028111], [2.801502, 2.801493, 14.062314], [2.805308, 2.812978, 22.128943], [0.005334, 0.086373, -0.091482], [0.0, 0.0, 8.035608], [-0.076778, 0.000137, 16.064147], [2.8015, 2.8015, 8.035608], [2.724348, 2.801413, 16.060593], [-0.001085, -0.074857, 3.983575], [0.0, 0.0, 12.053412], [0.098581, 0.002336, 20.061943], [2.799909, 2.729115, 4.053593], [2.8015, 2.8015, 12.053412], [2.899504, 2.805699, 20.055715], [2.801205, 0.002665, 2.025102], [2.801502, 4.4e-05, 10.04451], [2.80886, 0.001606, 18.098113], [5.604066, 2.801269, 2.019275], [5.602998, 2.801544, 10.04451], [5.607201, 2.802404, 18.069601], [2.801029, 5.591615, 6.0376], [2.801498, 5.602956, 14.062314], [-0.00069, 2.791992, 6.036844], [2e-06, 2.801456, 14.062314], [0.003159, 2.808473, 22.017861], [1.411983, 1.39121, 24.063055], [1.358058, 1.443508, 31.957889], [1.363156, 1.437032, 39.943033], [4.212753, 1.386971, 24.09629], [4.159883, 1.35847, 32.055065], [4.139894, 1.308887, 40.014888], [4.206623, 1.359835, 0.027557], [1.423544, 4.201448, 24.091731], [1.443117, 4.24453, 32.051552], [1.488064, 4.255204, 40.010662], [4.264847, 4.143097, 24.14976], [4.244942, 4.159492, 32.148728], [4.306608, 4.089857, 40.097069], [4.204315, 4.180757, 0.025921], [0.034508, 0.056647, 26.098414], [0.054377, 0.077967, 34.044386], [0.033027, 0.051043, 42.006869], [2.740985, 2.768798, 26.098409], [2.720238, 2.749438, 34.044386], [2.758536, 2.768168, 42.000215], [1.290056, 1.51069, 28.164418], [1.358058, 1.443508, 36.130882], [1.329754, 1.476784, 44.033562], [4.105802, 1.324932, 28.080286], [4.159883, 1.35847, 36.033706], [4.154679, 1.376802, 43.98956], [1.472979, 4.295573, 28.082968], [1.443117, 4.24453, 36.037219], [1.45452, 4.272456, 44.002645], [4.256915, 4.14671, 28.012298], [4.244942, 4.159492, 35.940044], [4.226399, 4.182708, 43.958068], [5.578724, 5.589932, 22.125957], [5.552796, 5.540094, 30.071474], [5.548623, 5.525033, 38.02654], [5.586869, 5.594121, 45.992125], [2.865719, 2.849593, 30.071551], [2.882762, 2.853562, 38.02654], [2.822877, 2.804364, 45.975937], [-0.037387, 0.028505, 24.093335], [0.0, 0.0, 32.053308], [-0.066458, 0.05133, 40.028797], [2.760041, 2.825699, 24.090956], [2.8015, 2.8015, 32.053308], [2.740246, 2.858812, 39.992889], [2.809394, 2.865937, -0.069692], [0.074052, -0.059658, 28.078378], [0.0, 0.0, 36.035462], [0.00452, -0.121496, 44.019676], [2.875658, 2.739228, 28.07661], [2.8015, 2.8015, 36.035462], [2.792362, 2.685939, 43.955098], [2.815588, 5.587282, 26.08024], [2.805236, 5.598612, 34.044386], [2.790136, 5.581774, 42.00387], [0.019245, 2.78214, 26.147937], [0.003071, 2.797601, 34.044386], [-0.031499, 2.761547, 42.001369], [2.804171, 0.008714, 22.017579], [2.814764, -0.011132, 30.076701], [2.797764, 0.004388, 38.02654], [2.802219, -0.006546, 45.996423], [5.624592, 2.784327, 30.081332], [5.599929, 2.805399, 38.02654], [5.607693, 2.779759, 46.037724]]}}, "run_times": ["r²SCAN relaxation of a strained layer in the DFT code, 4 runs (20 atoms): 39 to 46 s each on 16 vCPUs (AMD EPYC, Intel Xeon).", "r²SCAN bands and permittivity of a strained layer in the DFT code, 2 runs (20 atoms): 78 to 101 s each on 16 vCPUs (Intel Xeon).", "r²SCAN, HSE06, dielectric-dependent hybrid and spin–orbit levels of a strained layer in the DFT code, 2 runs (20 atoms): 186 to 316 s each on 16 vCPUs (AMD EPYC, Intel Xeon).", "r²SCAN relaxation of the superlattice (120 atoms): 468 s on 16 vCPUs (AMD EPYC)."]}